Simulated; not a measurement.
{"series": "insertion in a surface bond, as the site's atoms change (reaction: GeCl₂(g) + H* → GeHCl₂*; crystal: Si; face: (001)-2×1; cover of the other sites: H)", "what_changes": "the site's atoms", "about": "These values are gathered from the members' own records, and the series may have further members that aren't given here. A pair of members is compared in the methods that have both. The methods disagree on it if two put it in opposite orders, each by more than any stated margin, and it's otherwise too close to tell if one is within that margin. Signs are counted likewise. A percentage is null where the mean size is within the margin. Agreement between methods doesn't show that they're right.", "quantities": [{"quantity": "the barrier from the lowest earlier minimum on the surface to the saddle, in eV", "methods_and_checks": ["Plane-wave PAW DFT on slabs in VASP 6.6.1, with no zero-point terms. A learned potential proposed the structures, r²SCAN+rVV10 converged them, and any other method is a single point on those. This sort of step hasn't been checked against measurements. Where 17 of our saddles' energies from the gas were set against experiments, mostly for small molecules on silicon and metals, r²SCAN+rVV10 was off by 0.38 eV on average (70% of their mean size), and too low in 16. On the same structures the error was 0.30 eV (55%) in rev-vdW-DF2, 0.28 eV (51%) in RPBE. These checks, and any counts of repeated searches, are from calculations in our DFT code, another code. On our DFT code's structures for 81 cases, VASP's barriers and energies differed from that code's by a mean 0.016 eV in r²SCAN+rVV10 (1.4% of their mean size), by 0.009 eV or less in HSE06-D3(BJ) and RPBE (under 1%), and by 0.031 eV in rev-vdW-DF2 (3%). In the 38 quickest of 64 cases that were repeated whole, r²SCAN+rVV10's values differed by a median 0.013 eV (1%). But three of those searches ended with another path or site, and had values up to fourfold, or 1.5 eV, apart. RPBE has no dispersion term, so can put a state that dispersion binds, as it does a large adsorbed molecule, far too high. The methods' agreement is therefore also counted without it. A value “on a cluster” is a hybrid's on the slab, corrected to the named method on a cluster that is cut from it, and so isn't independent of that hybrid's."], "members": [{"member": "at a surface Ge atom next to Ge", "r²SCAN+rVV10": 1.13, "CCSD(T) on a cluster": 1.22, "HSE06-D3(BJ)": 1.17, "rev-vdW-DF2": 1.15, "RPBE": 1.0, "ωB97M-V on a cluster": 1.29}, {"member": "at a surface Ge atom next to Si", "r²SCAN+rVV10": 1.18, "CCSD(T) on a cluster": 1.25, "HSE06-D3(BJ)": 1.21, "rev-vdW-DF2": 1.19, "RPBE": 1.06, "ωB97M-V on a cluster": 1.32}, {"member": "at a surface Si atom", "r²SCAN+rVV10": 1.14, "CCSD(T) on a cluster": 1.21, "HSE06-D3(BJ)": 1.17, "rev-vdW-DF2": 1.19, "RPBE": 1.05, "ωB97M-V on a cluster": 1.31}], "agreement": {"margin": 0.03, "all methods but CCSD(T) on a cluster and RPBE and ωB97M-V on a cluster": {"on_each_member's_sign": {"agree": 3, "disagree": 0}, "on_each_pair's_order": {"agree": 1, "disagree": 0, "too_close_to_tell": 2}}, "all methods": {"on_each_member's_sign": {"agree": 3, "disagree": 0}, "on_each_pair's_order": {"agree": 0, "disagree": 0, "too_close_to_tell": 3}}, "HSE06-D3(BJ) against r²SCAN+rVV10": {"on_each_member's_sign": {"agree": 3, "disagree": 0}, "on_each_pair's_order": {"agree": 2, "disagree": 0, "too_close_to_tell": 1}, "mean_difference": 0.0333, "mean_absolute_difference_as_percent_of_the_mean_size": 2.9, "mean_absolute_difference_in_changes_between_members_as_percent_of_their_mean_size": 20.0}, "rev-vdW-DF2 against r²SCAN+rVV10": {"on_each_member's_sign": {"agree": 3, "disagree": 0}, "on_each_pair's_order": {"agree": 1, "disagree": 0, "too_close_to_tell": 2}, "mean_difference": 0.0267, "mean_absolute_difference_as_percent_of_the_mean_size": 2.3, "mean_absolute_difference_in_changes_between_members_as_percent_of_their_mean_size": 80.0}, "CCSD(T) on a cluster against r²SCAN+rVV10": {"on_each_member's_sign": {"agree": 3, "disagree": 0}, "on_each_pair's_order": {"agree": 1, "disagree": 0, "too_close_to_tell": 2}, "mean_difference": 0.0767, "mean_absolute_difference_as_percent_of_the_mean_size": 6.7, "mean_absolute_difference_in_changes_between_members_as_percent_of_their_mean_size": 40.0}, "RPBE against r²SCAN+rVV10": {"on_each_member's_sign": {"agree": 3, "disagree": 0}, "on_each_pair's_order": {"agree": 1, "disagree": 0, "too_close_to_tell": 2}, "mean_difference": -0.113, "mean_absolute_difference_as_percent_of_the_mean_size": 9.9, "mean_absolute_difference_in_changes_between_members_as_percent_of_their_mean_size": 80.0}, "ωB97M-V on a cluster against r²SCAN+rVV10": {"on_each_member's_sign": {"agree": 3, "disagree": 0}, "on_each_pair's_order": {"agree": 0, "disagree": 0, "too_close_to_tell": 3}, "mean_difference": 0.157, "mean_absolute_difference_as_percent_of_the_mean_size": 13.6, "mean_absolute_difference_in_changes_between_members_as_percent_of_their_mean_size": 60.0}}}, {"quantity": "the largest rise on the whole way from the reactants to the products, any desorption included, in eV", "methods_and_checks": ["Plane-wave PAW DFT on slabs in VASP 6.6.1, with no zero-point terms. A learned potential proposed the structures, r²SCAN+rVV10 converged them, and any other method is a single point on those. This sort of step hasn't been checked against measurements. Where 17 of our saddles' energies from the gas were set against experiments, mostly for small molecules on silicon and metals, r²SCAN+rVV10 was off by 0.38 eV on average (70% of their mean size), and too low in 16. On the same structures the error was 0.30 eV (55%) in rev-vdW-DF2, 0.28 eV (51%) in RPBE. These checks, and any counts of repeated searches, are from calculations in our DFT code, another code. On our DFT code's structures for 81 cases, VASP's barriers and energies differed from that code's by a mean 0.016 eV in r²SCAN+rVV10 (1.4% of their mean size), by 0.009 eV or less in HSE06-D3(BJ) and RPBE (under 1%), and by 0.031 eV in rev-vdW-DF2 (3%). In the 38 quickest of 64 cases that were repeated whole, r²SCAN+rVV10's values differed by a median 0.013 eV (1%). But three of those searches ended with another path or site, and had values up to fourfold, or 1.5 eV, apart. RPBE has no dispersion term, so can put a state that dispersion binds, as it does a large adsorbed molecule, far too high. The methods' agreement is therefore also counted without it. A value “on a cluster” is a hybrid's on the slab, corrected to the named method on a cluster that is cut from it, and so isn't independent of that hybrid's."], "members": [{"member": "at a surface Ge atom next to Ge", "r²SCAN+rVV10": 1.13, "CCSD(T) on a cluster": 1.22, "HSE06-D3(BJ)": 1.17, "rev-vdW-DF2": 1.15, "RPBE": 1.28, "ωB97M-V on a cluster": 1.29}, {"member": "at a surface Ge atom next to Si", "r²SCAN+rVV10": 1.18, "CCSD(T) on a cluster": 1.25, "HSE06-D3(BJ)": 1.21, "rev-vdW-DF2": 1.19, "RPBE": 1.32, "ωB97M-V on a cluster": 1.32}, {"member": "at a surface Si atom", "r²SCAN+rVV10": 1.14, "CCSD(T) on a cluster": 1.21, "HSE06-D3(BJ)": 1.17, "rev-vdW-DF2": 1.19, "RPBE": 1.37, "ωB97M-V on a cluster": 1.31}], "agreement": {"margin": 0.03, "all methods but CCSD(T) on a cluster and RPBE and ωB97M-V on a cluster": {"on_each_member's_sign": {"agree": 3, "disagree": 0}, "on_each_pair's_order": {"agree": 1, "disagree": 0, "too_close_to_tell": 2}}, "all methods": {"on_each_member's_sign": {"agree": 3, "disagree": 0}, "on_each_pair's_order": {"agree": 0, "disagree": 1, "too_close_to_tell": 2}}, "HSE06-D3(BJ) against r²SCAN+rVV10": {"on_each_member's_sign": {"agree": 3, "disagree": 0}, "on_each_pair's_order": {"agree": 2, "disagree": 0, "too_close_to_tell": 1}, "mean_difference": 0.0333, "mean_absolute_difference_as_percent_of_the_mean_size": 2.9, "mean_absolute_difference_in_changes_between_members_as_percent_of_their_mean_size": 20.0}, "rev-vdW-DF2 against r²SCAN+rVV10": {"on_each_member's_sign": {"agree": 3, "disagree": 0}, "on_each_pair's_order": {"agree": 1, "disagree": 0, "too_close_to_tell": 2}, "mean_difference": 0.0267, "mean_absolute_difference_as_percent_of_the_mean_size": 2.3, "mean_absolute_difference_in_changes_between_members_as_percent_of_their_mean_size": 80.0}, "CCSD(T) on a cluster against r²SCAN+rVV10": {"on_each_member's_sign": {"agree": 3, "disagree": 0}, "on_each_pair's_order": {"agree": 1, "disagree": 0, "too_close_to_tell": 2}, "mean_difference": 0.0767, "mean_absolute_difference_as_percent_of_the_mean_size": 6.7, "mean_absolute_difference_in_changes_between_members_as_percent_of_their_mean_size": 40.0}, "RPBE against r²SCAN+rVV10": {"on_each_member's_sign": {"agree": 3, "disagree": 0}, "on_each_pair's_order": {"agree": 1, "disagree": 1, "too_close_to_tell": 1}, "mean_difference": 0.173, "mean_absolute_difference_as_percent_of_the_mean_size": 15.1, "mean_absolute_difference_in_changes_between_members_as_percent_of_their_mean_size": 180.0}, "ωB97M-V on a cluster against r²SCAN+rVV10": {"on_each_member's_sign": {"agree": 3, "disagree": 0}, "on_each_pair's_order": {"agree": 0, "disagree": 0, "too_close_to_tell": 3}, "mean_difference": 0.157, "mean_absolute_difference_as_percent_of_the_mean_size": 13.6, "mean_absolute_difference_in_changes_between_members_as_percent_of_their_mean_size": 60.0}}}, {"quantity": "the saddle's energy from the gas, in eV", "methods_and_checks": ["Plane-wave PAW DFT on slabs in VASP 6.6.1, with no zero-point terms. A learned potential proposed the structures, r²SCAN+rVV10 converged them, and any other method is a single point on those. This sort of step hasn't been checked against measurements. Where 17 of our saddles' energies from the gas were set against experiments, mostly for small molecules on silicon and metals, r²SCAN+rVV10 was off by 0.38 eV on average (70% of their mean size), and too low in 16. On the same structures the error was 0.30 eV (55%) in rev-vdW-DF2, 0.28 eV (51%) in RPBE. These checks, and any counts of repeated searches, are from calculations in our DFT code, another code. On our DFT code's structures for 81 cases, VASP's barriers and energies differed from that code's by a mean 0.016 eV in r²SCAN+rVV10 (1.4% of their mean size), by 0.009 eV or less in HSE06-D3(BJ) and RPBE (under 1%), and by 0.031 eV in rev-vdW-DF2 (3%). In the 38 quickest of 64 cases that were repeated whole, r²SCAN+rVV10's values differed by a median 0.013 eV (1%). But three of those searches ended with another path or site, and had values up to fourfold, or 1.5 eV, apart. RPBE has no dispersion term, so can put a state that dispersion binds, as it does a large adsorbed molecule, far too high. The methods' agreement is therefore also counted without it. A value “on a cluster” is a hybrid's on the slab, corrected to the named method on a cluster that is cut from it, and so isn't independent of that hybrid's."], "members": [{"member": "at a surface Ge atom next to Ge", "r²SCAN+rVV10": 0.47, "CCSD(T) on a cluster": 0.62, "HSE06-D3(BJ)": 0.4, "rev-vdW-DF2": 0.53, "RPBE": 1.28, "ωB97M-V on a cluster": 0.68}, {"member": "at a surface Ge atom next to Si", "r²SCAN+rVV10": 0.52, "CCSD(T) on a cluster": 0.64, "HSE06-D3(BJ)": 0.44, "rev-vdW-DF2": 0.57, "RPBE": 1.32, "ωB97M-V on a cluster": 0.71}, {"member": "at a surface Si atom", "r²SCAN+rVV10": 0.54, "CCSD(T) on a cluster": 0.63, "HSE06-D3(BJ)": 0.43, "rev-vdW-DF2": 0.62, "RPBE": 1.37, "ωB97M-V on a cluster": 0.71}], "agreement": {"margin": 0.03, "all methods but CCSD(T) on a cluster and RPBE and ωB97M-V on a cluster": {"on_each_member's_sign": {"agree": 3, "disagree": 0}, "on_each_pair's_order": {"agree": 1, "disagree": 0, "too_close_to_tell": 2}}, "all methods": {"on_each_member's_sign": {"agree": 3, "disagree": 0}, "on_each_pair's_order": {"agree": 0, "disagree": 0, "too_close_to_tell": 3}}, "HSE06-D3(BJ) against r²SCAN+rVV10": {"on_each_member's_sign": {"agree": 3, "disagree": 0}, "on_each_pair's_order": {"agree": 1, "disagree": 0, "too_close_to_tell": 2}, "mean_difference": -0.0867, "mean_absolute_difference_as_percent_of_the_mean_size": 17.0, "mean_absolute_difference_in_changes_between_members_as_percent_of_their_mean_size": 57.1}, "rev-vdW-DF2 against r²SCAN+rVV10": {"on_each_member's_sign": {"agree": 3, "disagree": 0}, "on_each_pair's_order": {"agree": 2, "disagree": 0, "too_close_to_tell": 1}, "mean_difference": 0.0633, "mean_absolute_difference_as_percent_of_the_mean_size": 12.4, "mean_absolute_difference_in_changes_between_members_as_percent_of_their_mean_size": 42.9}, "CCSD(T) on a cluster against r²SCAN+rVV10": {"on_each_member's_sign": {"agree": 3, "disagree": 0}, "on_each_pair's_order": {"agree": 0, "disagree": 0, "too_close_to_tell": 3}, "mean_difference": 0.12, "mean_absolute_difference_as_percent_of_the_mean_size": 23.5, "mean_absolute_difference_in_changes_between_members_as_percent_of_their_mean_size": 85.7}, "RPBE against r²SCAN+rVV10": {"on_each_member's_sign": {"agree": 3, "disagree": 0}, "on_each_pair's_order": {"agree": 2, "disagree": 0, "too_close_to_tell": 1}, "mean_difference": 0.813, "mean_absolute_difference_as_percent_of_the_mean_size": 159.5, "mean_absolute_difference_in_changes_between_members_as_percent_of_their_mean_size": 42.9}, "ωB97M-V on a cluster against r²SCAN+rVV10": {"on_each_member's_sign": {"agree": 3, "disagree": 0}, "on_each_pair's_order": {"agree": 0, "disagree": 0, "too_close_to_tell": 3}, "mean_difference": 0.19, "mean_absolute_difference_as_percent_of_the_mean_size": 37.3, "mean_absolute_difference_in_changes_between_members_as_percent_of_their_mean_size": 57.1}}}, {"quantity": "the adsorption energy, in eV", "methods_and_checks": ["Plane-wave PAW DFT on slabs in VASP 6.6.1, with no zero-point terms. A learned potential proposed the structures, r²SCAN+rVV10 converged them, and any other method is a single point on those. This sort of step hasn't been checked against measurements. Where 17 of our saddles' energies from the gas were set against experiments, mostly for small molecules on silicon and metals, r²SCAN+rVV10 was off by 0.38 eV on average (70% of their mean size), and too low in 16. On the same structures the error was 0.30 eV (55%) in rev-vdW-DF2, 0.28 eV (51%) in RPBE. These checks, and any counts of repeated searches, are from calculations in our DFT code, another code. On our DFT code's structures for 81 cases, VASP's barriers and energies differed from that code's by a mean 0.016 eV in r²SCAN+rVV10 (1.4% of their mean size), by 0.009 eV or less in HSE06-D3(BJ) and RPBE (under 1%), and by 0.031 eV in rev-vdW-DF2 (3%). In the 38 quickest of 64 cases that were repeated whole, r²SCAN+rVV10's values differed by a median 0.013 eV (1%). But three of those searches ended with another path or site, and had values up to fourfold, or 1.5 eV, apart. RPBE has no dispersion term, so can put a state that dispersion binds, as it does a large adsorbed molecule, far too high. The methods' agreement is therefore also counted without it. A value “on a cluster” is a hybrid's on the slab, corrected to the named method on a cluster that is cut from it, and so isn't independent of that hybrid's."], "members": [{"member": "at a surface Ge atom next to Ge", "r²SCAN+rVV10": -0.66, "CCSD(T) on a cluster": -0.6, "HSE06-D3(BJ)": -0.77, "rev-vdW-DF2": -0.61, "RPBE": 0.28, "ωB97M-V on a cluster": -0.61}, {"member": "at a surface Ge atom next to Si", "r²SCAN+rVV10": -0.67, "CCSD(T) on a cluster": -0.61, "HSE06-D3(BJ)": -0.78, "rev-vdW-DF2": -0.62, "RPBE": 0.26, "ωB97M-V on a cluster": -0.62}, {"member": "at a surface Si atom", "r²SCAN+rVV10": -0.6, "CCSD(T) on a cluster": -0.59, "HSE06-D3(BJ)": -0.74, "rev-vdW-DF2": -0.57, "RPBE": 0.32, "ωB97M-V on a cluster": -0.6}], "agreement": {"margin": 0.03, "all methods but CCSD(T) on a cluster and RPBE and ωB97M-V on a cluster": {"on_each_member's_sign": {"agree": 3, "disagree": 0}, "on_each_pair's_order": {"agree": 1, "disagree": 0, "too_close_to_tell": 2}}, "all methods": {"on_each_member's_sign": {"agree": 0, "disagree": 3}, "on_each_pair's_order": {"agree": 0, "disagree": 0, "too_close_to_tell": 3}}, "HSE06-D3(BJ) against r²SCAN+rVV10": {"on_each_member's_sign": {"agree": 3, "disagree": 0}, "on_each_pair's_order": {"agree": 1, "disagree": 0, "too_close_to_tell": 2}, "mean_difference": -0.12, "mean_absolute_difference_as_percent_of_the_mean_size": 18.7, "mean_absolute_difference_in_changes_between_members_as_percent_of_their_mean_size": 42.9}, "rev-vdW-DF2 against r²SCAN+rVV10": {"on_each_member's_sign": {"agree": 3, "disagree": 0}, "on_each_pair's_order": {"agree": 2, "disagree": 0, "too_close_to_tell": 1}, "mean_difference": 0.0433, "mean_absolute_difference_as_percent_of_the_mean_size": 6.7, "mean_absolute_difference_in_changes_between_members_as_percent_of_their_mean_size": 28.6}, "CCSD(T) on a cluster against r²SCAN+rVV10": {"on_each_member's_sign": {"agree": 3, "disagree": 0}, "on_each_pair's_order": {"agree": 0, "disagree": 0, "too_close_to_tell": 3}, "mean_difference": 0.0433, "mean_absolute_difference_as_percent_of_the_mean_size": 6.7, "mean_absolute_difference_in_changes_between_members_as_percent_of_their_mean_size": 71.4}, "RPBE against r²SCAN+rVV10": {"on_each_member's_sign": {"agree": 0, "disagree": 3}, "on_each_pair's_order": {"agree": 2, "disagree": 0, "too_close_to_tell": 1}, "mean_difference": 0.93, "mean_absolute_difference_as_percent_of_the_mean_size": 144.6, "mean_absolute_difference_in_changes_between_members_as_percent_of_their_mean_size": 28.6}, "ωB97M-V on a cluster against r²SCAN+rVV10": {"on_each_member's_sign": {"agree": 3, "disagree": 0}, "on_each_pair's_order": {"agree": 0, "disagree": 0, "too_close_to_tell": 3}, "mean_difference": 0.0333, "mean_absolute_difference_as_percent_of_the_mean_size": 5.2, "mean_absolute_difference_in_changes_between_members_as_percent_of_their_mean_size": 71.4}}}, {"quantity": "the reaction energy, in eV", "methods_and_checks": ["Plane-wave PAW DFT on slabs in VASP 6.6.1, with no zero-point terms. A learned potential proposed the structures, r²SCAN+rVV10 converged them, and any other method is a single point on those. This sort of step hasn't been checked against measurements. Where 17 of our saddles' energies from the gas were set against experiments, mostly for small molecules on silicon and metals, r²SCAN+rVV10 was off by 0.38 eV on average (70% of their mean size), and too low in 16. On the same structures the error was 0.30 eV (55%) in rev-vdW-DF2, 0.28 eV (51%) in RPBE. These checks, and any counts of repeated searches, are from calculations in our DFT code, another code. On our DFT code's structures for 81 cases, VASP's barriers and energies differed from that code's by a mean 0.016 eV in r²SCAN+rVV10 (1.4% of their mean size), by 0.009 eV or less in HSE06-D3(BJ) and RPBE (under 1%), and by 0.031 eV in rev-vdW-DF2 (3%). In the 38 quickest of 64 cases that were repeated whole, r²SCAN+rVV10's values differed by a median 0.013 eV (1%). But three of those searches ended with another path or site, and had values up to fourfold, or 1.5 eV, apart. RPBE has no dispersion term, so can put a state that dispersion binds, as it does a large adsorbed molecule, far too high. The methods' agreement is therefore also counted without it. A value “on a cluster” is a hybrid's on the slab, corrected to the named method on a cluster that is cut from it, and so isn't independent of that hybrid's."], "members": [{"member": "at a surface Ge atom next to Ge", "r²SCAN+rVV10": -1.14, "CCSD(T) on a cluster": -1.2, "HSE06-D3(BJ)": -1.29, "rev-vdW-DF2": -0.88, "RPBE": -0.32, "ωB97M-V on a cluster": -1.08}, {"member": "at a surface Ge atom next to Si", "r²SCAN+rVV10": -1.14, "CCSD(T) on a cluster": -1.19, "HSE06-D3(BJ)": -1.28, "rev-vdW-DF2": -0.88, "RPBE": -0.33, "ωB97M-V on a cluster": -1.08}, {"member": "at a surface Si atom", "r²SCAN+rVV10": -1.02, "CCSD(T) on a cluster": -1.05, "HSE06-D3(BJ)": -1.17, "rev-vdW-DF2": -0.76, "RPBE": -0.15, "ωB97M-V on a cluster": -0.95}], "agreement": {"margin": 0.03, "all methods but CCSD(T) on a cluster and RPBE and ωB97M-V on a cluster": {"on_each_member's_sign": {"agree": 3, "disagree": 0}, "on_each_pair's_order": {"agree": 2, "disagree": 0, "too_close_to_tell": 1}}, "all methods": {"on_each_member's_sign": {"agree": 3, "disagree": 0}, "on_each_pair's_order": {"agree": 2, "disagree": 0, "too_close_to_tell": 1}}, "HSE06-D3(BJ) against r²SCAN+rVV10": {"on_each_member's_sign": {"agree": 3, "disagree": 0}, "on_each_pair's_order": {"agree": 2, "disagree": 0, "too_close_to_tell": 1}, "mean_difference": -0.147, "mean_absolute_difference_as_percent_of_the_mean_size": 13.3, "mean_absolute_difference_in_changes_between_members_as_percent_of_their_mean_size": 8.3}, "rev-vdW-DF2 against r²SCAN+rVV10": {"on_each_member's_sign": {"agree": 3, "disagree": 0}, "on_each_pair's_order": {"agree": 2, "disagree": 0, "too_close_to_tell": 1}, "mean_difference": 0.26, "mean_absolute_difference_as_percent_of_the_mean_size": 23.6, "mean_absolute_difference_in_changes_between_members_as_percent_of_their_mean_size": 0.0}, "CCSD(T) on a cluster against r²SCAN+rVV10": {"on_each_member's_sign": {"agree": 3, "disagree": 0}, "on_each_pair's_order": {"agree": 2, "disagree": 0, "too_close_to_tell": 1}, "mean_difference": -0.0467, "mean_absolute_difference_as_percent_of_the_mean_size": 4.2, "mean_absolute_difference_in_changes_between_members_as_percent_of_their_mean_size": 25.0}, "RPBE against r²SCAN+rVV10": {"on_each_member's_sign": {"agree": 3, "disagree": 0}, "on_each_pair's_order": {"agree": 2, "disagree": 0, "too_close_to_tell": 1}, "mean_difference": 0.833, "mean_absolute_difference_as_percent_of_the_mean_size": 75.8, "mean_absolute_difference_in_changes_between_members_as_percent_of_their_mean_size": 50.0}, "ωB97M-V on a cluster against r²SCAN+rVV10": {"on_each_member's_sign": {"agree": 3, "disagree": 0}, "on_each_pair's_order": {"agree": 2, "disagree": 0, "too_close_to_tell": 1}, "mean_difference": 0.0633, "mean_absolute_difference_as_percent_of_the_mean_size": 5.8, "mean_absolute_difference_in_changes_between_members_as_percent_of_their_mean_size": 8.3}}}]}